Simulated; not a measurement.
{"formula": "Ba4CaZr5O15", "space_group": "P4/m", "property": "band gap", "method": {"name": "HSE06, without phonons or spin–orbit coupling, but for the values that name the coupling", "program": "dft", "known_error": "In our tests on crystals other than halides to which it gave 4 to 6 eV, HSE06 missed 14 measured band gaps by 0.4 eV on average, nearly always too narrow, and 28 edges of absorption by as much, either way."}, "notes": ["Whether the gap is direct is left open, since the calculated cell is nearly 5 copies of a smaller one, whose bands it folds together."], "caution": "The crystal's structure or ground state is in some doubt; see the notes after the results.", "structure": {"cell": {"a": 9.359, "c": 4.188}, "sites": [["Ba", "4j", 0.1992, 0.3987, 0], ["Ca", "1a", 0, 0, 0], ["Zr", "1d", 0.5, 0.5, 0.5], ["Zr", "4k", 0.0988, 0.7034, 0.5], ["O", "1c", 0.5, 0.5, 0], ["O", "2f", 0, 0.5, 0.5], ["O", "4j", 0.0969, 0.7086, 0], ["O", "4k", 0.0977, 0.1955, 0.5], ["O", "4k", 0.3007, 0.6035, 0.5]], "relaxed_in": "r²SCAN", "starting_structure": "a calculated one from the Materials Project"}, "values": {"band_gap_eV": 4.72, "gap_type": null, "least_direct_gap_eV": null, "band_gap_with_spin_orbit_eV": 4.69}, "ground_state": {"method": "r²SCAN", "program": "dft", "energy_above_hull_meV_per_atom": 40, "band_gap_eV": 3.76, "magnetic_order": "none"}, "notes_on_the_results": {"notes": ["The gap with spin–orbit coupling is HSE06's, less the 0.03 eV that the coupling takes from the gap in r²SCAN on this structure.", "The remaining notes are on the crystal's structure and ground state.", "Another structure of this formula, one from the Materials Project in space group I-42m, lies 11 meV per atom below the crystal."]}, "run_times": {"this_property": ["HSE06 single point with band energies (25 atoms, 12 k-points, bands at 7 k-points): 20 s on 16 vCPUs (AMD EPYC).", "r²SCAN+SOC single point with band energies (25 atoms, 24 k-points, with a search for the band edges over many further k-points): 25 s on 16 vCPUs (AMD EPYC).", "Together these used 12 vCPU-minutes.", "Of these, the runs added for a study of the band edges with spin–orbit coupling (methods run: r²SCAN+SOC) used 6.7 vCPU-minutes.", "A calculation may also rest on runs that weren't added for it."]}}